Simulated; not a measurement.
{"formula": "Ca2MnIr3", "space_group": "R-3m", "property": "relaxed structure and formation energy", "method": {"name": "r²SCAN", "program": "our DFT code", "known_error": "On magnetic metals in our tests, it missed measured formation enthalpies by 0.08 eV per atom and volumes by 2% on average. Its competing phases and elements may have used any of our builds. Put on one zero, their energies agreed within 0.13 meV per atom in nine of ten, but about one magnetic run in fifty ended in another state."}, "notes": ["A learned potential took the relaxation's first steps, and DFT finished it. No distortion of lower symmetry was looked for, except any that an order of spins or orbitals brings, so the crystal may be unstable against one.", "The values with spin–orbit coupling rest on a further run, with no atom moved and the spins started along c. All the others leave it out.", "The hull is built from a list of measured and predicted phases of these elements, in the same method. Most of those were relaxed by a learned potential and then loosely by DFT, which in a few left the potential's cell as it was.", "In our tests the cohesive energies of 22 transition metals missed by 0.4 eV per atom on average, and a compound carries its elements' errors in proportion.", "The states at the Fermi level are averaged over about 0.1 eV.", "The formation energy is relative to fcc Ca, antiferromagnetic δ-Mn (lower in r²SCAN than its usual form) and fcc Ir.", "Our list of phases has no other structure of this formula, so none was compared.", "r²SCAN can give a metal moments that are too large, or that the real one lacks, and can choose the wrong order."], "caution": "Some of these results are doubtful; see the notes after them.", "structure": {"cell": {"a": 5.446, "c": 12.493}, "sites": [["Ca", "6c", 0, 0, 0.3769], ["Mn", "3a", 0, 0, 0], ["Ir", "9d", 0.5, 0, 0.5]], "relaxed_in": "r²SCAN", "before_relaxation": {"source": "a calculated one from the Alexandria database", "space_group": "R-3m", "cell": {"a": 5.453, "c": 12.587}, "sites": [["Ca", "6c", 0, 0, 0.3767], ["Mn", "3a", 0, 0, 0], ["Ir", "9d", 0.5, 0, 0.5]]}}, "values": {"formation_energy_eV_per_atom": -0.498, "energy_above_hull_meV_per_atom": 0, "cohesive_energy_eV_per_atom": 5.29, "band_gap_eV": 0.0, "states_at_fermi_level_per_eV_per_atom": 0.75, "unenhanced_sommerfeld_coefficient_mJ_per_K2_per_mol_of_atoms": 1.76, "density_g_per_cm3": 11.05, "volume_Å3_per_atom": 17.83, "magnetic_order": "antiferromagnetic", "kind_of_order_is_decided_in_this_method": true, "net_moment_μB_per_formula_unit": 0.0, "formation_energy_with_spin_orbit_eV_per_atom": -0.501, "band_gap_with_spin_orbit_eV": 0.0, "states_at_fermi_level_with_spin_orbit_per_eV_per_atom": 0.74, "dimensions_of_bonding": 3, "is_polar": false, "nearest_neighbours_Å": {"Mn–Ir": 2.61, "Ca–Ir": 3.06}, "neighbours": {"Ca": "9 Ir (3 at 3.06 and 6 at 3.13 Å), 4 Ca (1 at 3.08 and 3 at 3.33 Å) and 3 Mn at 3.19 Å", "Mn": "6 Ir at 2.61 Å and 6 Ca at 3.19 Å [icosahedron]", "Ir": "2 Mn at 2.61 Å, 4 Ir at 2.72 Å and 6 Ca (2 at 3.06 and 4 at 3.13 Å) [icosahedron]"}, "lowest_mixture_of_other_formulas": [{"formula": "CaIr2", "space_group": "P6_3/mmc", "share_of_atoms": 0.531, "formation_energy_eV_per_atom": -0.545, "structure_is_by_analogy": true}, {"formula": "Mn2Ir", "space_group": "Cmcm", "share_of_atoms": 0.25, "formation_energy_eV_per_atom": -0.408, "structure_is_from": "Alexandria"}, {"formula": "Ca5Ir2", "space_group": "C2/c", "share_of_atoms": 0.219, "formation_energy_eV_per_atom": -0.347, "structure_is_from": "Alexandria"}], "energy_above_that_mixture_meV_per_atom": -31}, "repeats": [{"of": "relaxation and ground state", "report": ["VASP relaxed Ca₂MnIr₃ again in r²SCAN, from our DFT code's structure but with its own starting spins, with VASP's own PAW files and energies of the elements. Our DFT code's values are in brackets.", "It has space group R-3m, with a = 5.440 Å (5.446 Å), c = 12.506 Å (12.493 Å), and no atom shifted by more than 0.002 Å within the cell.", "Formation energy: −0.504 eV per atom (−0.498).", "Volume: 17.81 Å³ per atom (17.83).", "Gap: 0.00 eV (0.00).", "Net moment: 0.00 μB per formula unit (0.00).", "Largest site moment: 3.61 μB (3.61).", "Magnetism: antiferromagnetic, with no net moment. Spins are opposed in half of the Mn–Mn pairs at 5.22 Å and in 2/3 at 5.44 Å. The moments within atomic spheres, whose radii are about 0.4 of each atom's shortest bond and so grow with it, are Mn ±3.61; Ir ±0.07 and 0.00 μB.", "This is the lowest state found from seven collinear starts. On the structure relaxed from parallel spins, rougher runs with fewer k-points give the states these energies in meV per Mn, by the share of Mn–Mn pairs that are opposed: all at 5.25 Å and none at 5.42 Å, −26; this order (half at 5.25 Å and 2/3 at 5.42 Å), −25; 2/3 at 5.25 Å and 2/3 at 5.42 Å, −25; 5/6 at 5.25 Å and 1/3 at 5.42 Å, −17.3; parallel, 0. With each relaxed and with the full k-points, this state lies 33 meV per Mn below parallel spins. The order that is lowest in the list ends 5.3 meV per Mn above this one. The list leaves out further states, from −15.4 up.", "This order shifts atoms by up to 0.02 Å, which is averaged out in the structure above."], "run_times": {"this_calculation": ["The learned potential PET-OMat, finite-difference Hessian to precondition DFT's relaxation, 8 runs: from 9 s (6 atoms) to 17 s (24 atoms) on 4 vCPUs, summing to 1.7 min."]}}], "notes_on_the_results": {"notes": ["The relaxed crystal is itself among the listed phases, one from Alexandria.", "In its magnetic order, a distortion strains the crystal by up to 0.3%, which is averaged out in the structure that is given."]}, "run_times": {"relaxation_and_ground_state": ["The learned potential PET-OMat, first guess at the structure, which DFT may not use (6 atoms): 9 s on 4 vCPUs (Intel Xeon).", "Our DFT code, r²SCAN single point, 13 runs (spin-polarised): from 5 s (6 atoms, 8×8×8 k-mesh, light settings) to 2.0 min (24 atoms, 112 k-points, light settings) on 4 vCPUs, summing to 8.6 min.", "Our DFT code, r²SCAN single point, 3 runs (spin-polarised): from 21 s (12 atoms, 512 k-points) to 53 s (24 atoms, 256 k-points) on 16 vCPUs (AMD EPYC), summing to 1.9 min.", "Our DFT code, r²SCAN single point (24 atoms, 256 k-points, spin-polarised): 4 s on one H100 GPU.", "Our DFT code, r²SCAN relaxation, 4 runs (spin-polarised): from 18 s (6 atoms, 7×7×7 k-mesh, 5 steps) to 47 s (24 atoms, 96 k-points, 6 steps) on 16 vCPUs, summing to 2.3 min.", "Our DFT code, r²SCAN relaxation (12 atoms, 200 k-points, spin-polarised, 5 steps): 4 s on one H100 GPU.", "Our DFT code, r²SCAN relaxation (12 atoms, 196 k-points, spin-polarised, 5 steps): 26 s on 4 vCPUs (AMD EPYC 9R45).", "Our DFT code, r²SCAN single point with band energies (12 atoms, 512 k-points, bands at 309 k-points, spin-polarised): 39 s on 16 vCPUs (AMD EPYC).", "Our DFT code, r²SCAN single point with density of states (12 atoms, 96 k-points, 768-point k-mesh for the density of states, spin-polarised): 27 s on 16 vCPUs (AMD EPYC).", "Our DFT code, r²SCAN+SOC single point with density of states (12 atoms, 96 k-points, 768-point k-mesh for the density of states): 7.6 min on 16 vCPUs (AMD EPYC).", "Together these used 4.1 vCPU-hours and 9 s of an H100."]}}